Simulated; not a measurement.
{"material": "YRh on α-Ga₂O₃(0001)", "family": "contacts to zinc oxide and gallium oxide", "design": {"semiconductor": "alpha-Ga2O3", "face": "(0001)", "contact": "YRh"}, "name": "YRh on α-Ga₂O₃(0001)", "semiconductor": "alpha-Ga2O3", "semiconductor_face": "(0001)", "contact": "YRh", "contact_structure": "relaxed from COD 2310893", "contact_space_group": "Pm-3m", "spin": "none, so any magnetic order is left out", "terminating_element": null, "segregated_element": null, "method": "Periodic cells of alternating semiconductor and contact, each with two interfaces and its own orientation of the contact, which takes the strain. The learned potential PET-MAD chose each cell's endings and arrangement. Our DFT code then relaxed all but the semiconductor's middle in r²SCAN (PAW, 480 eV). A barrier joins r²SCAN's Fermi level to the bulk's HSE06 band edges through the electrostatic potential in that middle, with spin–orbit coupling in the valence edge. It and the interface energy are means of the cell's two interfaces. The interface energy is against the bulk semiconductor and the strained contact, whose strain energy is the learned potential's, at the chemical potentials given, which are in the middle of any range that is left free, and against the pure element for any added atoms. That with no reservoir has each cell at the potentials that favour it least, of those that the two crystals allow. A relaxation has settled once its forces are under 0.12 eV/Å and the next step promises under 0.03 eV, or once they are under 0.35 eV/Å and two steps have gained under 0.03 eV.", "check_against_measurements": {"summary": "This method failed its comparison with measurements on such contacts. Against published electron barriers of 28 contacts on ZnO and β-Ga₂O₃, it was 0.57 eV off (root mean square), and 0.28 eV too low on average. The difference between two contacts was 0.75 eV off, which is worse than the 0.25 eV of predicting none, as it makes barriers vary with the metal far more than measured ones do. Compounds and interface energies are unchecked. That comparison came before the search was made to favour stoichiometric faces, and a rerun of most of its cases was still worse than predicting none. The calculated gaps of ZnO and β-Ga₂O₃ are only 2.50 and 4.19 eV, against a measured 3.35 (as quoted in Allen's thesis, University of Canterbury, 2008) and 4.88 (as quoted by Mock et al., Physical Review B 96, 245205, 2017), so hole barriers are probably too low. So these values are this method's, and aren't known to be a real contact's.", "properties": {}}, "notes": ["every interface is clean and at 0 K; the search lets the outer 3 to 4 Å of each crystal mix, which for a reactive metal can take up most or all of the contact, as that may be only 11 Å thick", "the search is short and can miss the lowest arrangement, and the barriers have no image lowering or band bending", "the k-mesh is shifted to leave out the zone's centre, so states at a band's very edge aren't sampled; a negative barrier means that the Fermi level lies in the band, and its size is rough", "VASP supplied the band edges' small steps from the k-mesh to the true extrema, and the spin–orbit shift", "in choosing the cells, any more or less O than a stoichiometric face has was priced at whichever end of the semiconductor's range of chemical potentials favours it least"], "caution": "Some of these results are doubtful; see the notes after them.", "electron_barrier_eV": 0.3, "hole_barrier_eV": 4.32, "hse06_band_gap_eV": 4.62, "interface_energy_J_per_m2": -1.91, "interface_energy_with_no_reservoir_J_per_m2": -0.29, "values_are": "means over the cells", "cells_without_a_result": 0, "barrier_standard_error_eV": 0.35, "barrier_standard_error_is": "from these cells' scatter", "chemical_potentials_against_the_elements_eV": {"Ga": -2.59, "O": -1.72, "Y": -0.89, "Rh": -0.89}, "cells": [{"contact_face": "(111)", "contact_strains_percent": [3.2, 3.2], "area_angstrom2": 43.0, "formula": "Ga44O69Rh12Y14", "electron_barrier_eV": 0.65, "hole_barrier_eV": 3.97, "interface_energy_J_per_m2": -1.94, "rough_electron_barriers_at_the_semiconductors_upper_and_lower_faces_from_the_field_in_its_middle_eV": [0.49, 0.82], "k_mesh": [6, 4, 1], "largest_force_eV_per_angstrom": 0.118, "relaxation_settled": true, "thickest_mixed_layer_angstrom": 0.4, "contact_atoms": 26, "contact_atoms_over_3.6_angstrom_from_the_semiconductors": 15, "structure_from_the_learned_potential": {"lattice_angstrom": [[4.984, 0.0, 0.0], [0.0, 8.633, 0.0], [-2.116, -1.328, 38.274]], "species": ["Rh", "Rh", "Y", "Y", "Rh", "Rh", "O", "Y", "Y", "Ga", "Ga", "O", "O", "O", "O", "O", "O", "Ga", "Ga", "Ga", "Ga", "O", "O", "O", "O", "O", "O", "Ga", "Ga", "Ga", "Ga", "O", "O", "O", "O", "O", "O", "Ga", "Ga", "Ga", "Ga", "O", "O", "O", "O", "O", "O", "Ga", "Ga", "Ga", "Ga", "O", "O", "O", "O", "O", "O", "Ga", "Ga", "Ga", "Ga", "O", "O", "O", "O", "O", "O", "Ga", "Ga", "Ga", "Ga", "O", "O", "O", "O", "O", "O", "Ga", "Ga", "Ga", "Ga", "O", "O", "O", "O", "O", "O", "Ga", "Ga", "Ga", "Ga", "O", "O", "O", "O", "O", "O", "Ga", "Ga", "Ga", "Ga", "O", "O", "O", "O", "O", "O", "Ga", "Ga", "Ga", "Ga", "O", "O", "O", "O", "O", "O", "Ga", "Ga", "Y", "Y", "O", "O", "Rh", "Rh", "Y", "Y", "Rh", "Rh", "Y", "Y", "Rh", "Rh", "Y", "Y", "Rh", "Rh", "Y", "Y"], "cartesian_positions_angstrom": [[4.904, 2.879, -16.276], [2.447, 7.176, -16.171], [4.93, 5.796, -15.217], [2.418, 1.434, -15.189], [2.429, 4.594, -14.446], [4.892, 8.601, -14.431], [2.21, 2.761, -13.48], [4.966, 2.754, -13.029], [2.478, 7.215, -13.023], [4.973, 8.604, -11.972], [2.504, 4.323, -11.935], [0.735, 4.228, -11.34], [3.319, 5.912, -11.282], [0.972, 7.145, -11.258], [3.21, 8.555, -11.245], [0.77, 1.55, -11.223], [3.483, 2.879, -11.211], [0.016, 5.745, -10.357], [2.482, 1.454, -10.346], [2.5, 7.209, -9.828], [4.972, 2.867, -9.819], [1.538, 5.748, -9.028], [1.725, 2.772, -9.014], [4.234, 4.446, -9.011], [4.233, 7.076, -9.007], [1.728, 0.125, -8.993], [4.002, 1.436, -8.986], [4.985, -0.0, -8.13], [2.495, 4.319, -8.134], [0.0, 5.757, -7.538], [2.495, 1.434, -7.53], [3.252, 3.01, -6.756], [3.246, 5.63, -6.756], [0.98, 4.315, -6.756], [0.764, 7.321, -6.754], [0.756, 1.316, -6.75], [3.475, 8.626, -6.745], [0.001, 2.88, -5.897], [2.492, 7.192, -5.895], [4.984, 0.0, -5.293], [2.493, 4.316, -5.296], [1.739, 8.507, -4.504], [4.223, 1.571, -4.505], [1.515, 2.874, -4.505], [4.232, 4.191, -4.506], [1.732, 5.884, -4.505], [4.007, 7.189, -4.504], [2.492, 1.439, -3.657], [0.0, 5.755, -3.657], [0.0, 2.878, -3.064], [2.492, 7.194, -3.064], [0.757, 4.445, -2.24], [3.249, 2.75, -2.24], [0.979, 1.439, -2.24], [3.249, 0.128, -2.24], [0.757, 7.066, -2.24], [3.471, 5.755, -2.24], [2.492, 4.316, -1.417], [0.0, 0.0, -1.417], [2.492, 1.439, -0.823], [0.0, 5.755, -0.823], [4.228, 1.311, 0.0], [1.736, 3.006, 0.0], [4.005, 4.316, 0.0], [1.736, 5.627, 0.0], [4.228, 7.322, 0.0], [1.513, 8.633, 0.0], [0.0, 2.878, 0.823], [2.492, 7.194, 0.823], [2.492, 4.316, 1.417], [4.984, 8.633, 1.417], [3.249, 5.884, 2.24], [0.757, 4.188, 2.24], [3.471, 2.878, 2.24], [0.757, 1.567, 2.24], [3.249, 8.505, 2.24], [0.979, 7.194, 2.24], [0.0, 5.755, 3.064], [2.492, 1.439, 3.064], [0.0, 2.878, 3.657], [2.492, 7.194, 3.657], [1.73, 2.746, 4.508], [4.232, 4.442, 4.511], [1.515, 5.762, 4.511], [4.223, 7.067, 4.512], [1.741, 0.125, 4.511], [4.006, 1.444, 4.512], [2.492, 4.315, 5.292], [4.986, 8.636, 5.288], [0.001, 5.756, 5.894], [2.489, 1.44, 5.895], [3.241, 2.998, 6.758], [0.984, 4.324, 6.758], [0.756, 1.312, 6.756], [3.258, 5.63, 6.757], [0.752, 7.326, 6.76], [3.462, 8.64, 6.775], [4.981, 2.884, 7.54], [2.49, 7.188, 7.527], [2.489, 4.317, 8.129], [0.006, 0.008, 8.122], [4.218, 4.192, 8.979], [1.508, 2.876, 9.015], [4.252, 1.563, 9.024], [1.74, 5.895, 9.001], [4.043, 7.214, 9.036], [1.707, 8.538, 9.055], [0.002, 5.73, 9.818], [2.514, 1.471, 9.817], [4.98, 2.879, 10.376], [2.513, 7.213, 10.341], [3.213, 2.814, 11.179], [0.714, 4.442, 11.2], [3.488, 5.821, 11.241], [3.225, 0.179, 11.209], [0.896, 1.528, 11.481], [0.896, 7.034, 11.358], [2.452, 4.396, 11.94], [0.011, 8.569, 11.766], [2.835, 1.588, 13.079], [4.993, 5.65, 13.081], [4.236, 8.013, 13.457], [4.15, 3.507, 13.554], [2.555, 4.525, 14.464], [0.73, 0.288, 14.677], [2.879, 7.328, 15.188], [0.305, 3.009, 15.325], [2.791, 1.558, 16.343], [0.354, 5.837, 16.3], [2.804, 4.453, 17.308], [0.35, 8.716, 17.294], [0.281, 2.978, 18.254], [2.848, 7.274, 18.172], [0.326, 5.85, 19.185], [2.812, 1.54, 19.168], [2.797, 4.423, 20.18], [0.328, 8.707, 20.164], [2.818, 7.303, 21.035], [0.32, 2.985, 21.063]]}, "structure_relaxed_in_r2scan": {"lattice_angstrom": [[4.984, 0.0, 0.0], [0.0, 8.633, 0.0], [-2.162, -1.315, 38.212]], "species": ["Rh", "Rh", "Y", "Y", "Rh", "Rh", "O", "Y", "Y", "Ga", "Ga", "O", "O", "O", "O", "O", "O", "Ga", "Ga", "Ga", "Ga", "O", "O", "O", "O", "O", "O", "Ga", "Ga", "Ga", "Ga", "O", "O", "O", "O", "O", "O", "Ga", "Ga", "Ga", "Ga", "O", "O", "O", "O", "O", "O", "Ga", "Ga", "Ga", "Ga", "O", "O", "O", "O", "O", "O", "Ga", "Ga", "Ga", "Ga", "O", "O", "O", "O", "O", "O", "Ga", "Ga", "Ga", "Ga", "O", "O", "O", "O", "O", "O", "Ga", "Ga", "Ga", "Ga", "O", "O", "O", "O", "O", "O", "Ga", "Ga", "Ga", "Ga", "O", "O", "O", "O", "O", "O", "Ga", "Ga", "Ga", "Ga", "O", "O", "O", "O", "O", "O", "Ga", "Ga", "Ga", "Ga", "O", "O", "O", "O", "O", "O", "Ga", "Ga", "Y", "Y", "O", "O", "Rh", "Rh", "Y", "Y", "Rh", "Rh", "Y", "Y", "Rh", "Rh", "Y", "Y", "Rh", "Rh", "Y", "Y"], "cartesian_positions_angstrom": [[4.895, 2.851, -16.256], [2.438, 7.128, -16.143], [4.922, 5.74, -15.189], [2.402, 1.399, -15.177], [2.402, 4.518, -14.416], [4.868, 8.522, -14.386], [2.198, 2.672, -13.455], [4.955, 2.748, -13.034], [2.464, 7.204, -13.027], [4.97, 8.594, -11.957], [2.492, 4.336, -11.935], [0.736, 4.208, -11.274], [3.299, 5.913, -11.22], [0.973, 7.151, -11.207], [3.211, 8.545, -11.211], [0.752, 1.541, -11.178], [3.468, 2.893, -11.184], [0.01, 5.742, -10.348], [2.479, 1.456, -10.354], [2.496, 7.208, -9.835], [4.974, 2.872, -9.84], [1.528, 5.758, -8.978], [1.719, 2.76, -8.974], [4.238, 4.442, -8.971], [4.222, 7.072, -8.965], [1.736, 0.127, -8.955], [3.998, 1.45, -8.954], [4.982, 0.005, -8.145], [2.495, 4.318, -8.145], [0.002, 5.761, -7.543], [2.493, 1.438, -7.541], [3.249, 3.014, -6.73], [3.25, 5.622, -6.726], [0.98, 4.322, -6.726], [0.758, 7.325, -6.722], [0.755, 1.31, -6.725], [3.477, 8.637, -6.718], [0.001, 2.881, -5.904], [2.495, 7.194, -5.904], [4.985, 0.001, -5.303], [2.49, 4.317, -5.304], [1.739, 8.503, -4.485], [4.226, 1.572, -4.486], [1.511, 2.877, -4.482], [4.229, 4.188, -4.486], [1.735, 5.888, -4.486], [4.004, 7.192, -4.484], [2.492, 1.439, -3.657], [0.0, 5.755, -3.657], [0.0, 2.878, -3.064], [2.492, 7.194, -3.064], [0.757, 4.445, -2.24], [3.249, 2.75, -2.24], [0.979, 1.439, -2.24], [3.249, 0.128, -2.24], [0.757, 7.066, -2.24], [3.471, 5.755, -2.24], [2.492, 4.316, -1.417], [0.0, 0.0, -1.417], [2.492, 1.439, -0.823], [0.0, 5.755, -0.823], [4.228, 1.311, 0.0], [1.736, 3.006, 0.0], [4.005, 4.316, 0.0], [1.736, 5.627, 0.0], [4.228, 7.322, 0.0], [1.513, 8.633, 0.0], [0.0, 2.878, 0.823], [2.492, 7.194, 0.823], [2.492, 4.316, 1.417], [4.984, 8.633, 1.417], [3.249, 5.884, 2.24], [0.757, 4.188, 2.24], [3.471, 2.878, 2.24], [0.757, 1.567, 2.24], [3.249, 8.505, 2.24], [0.979, 7.194, 2.24], [0.0, 5.755, 3.064], [2.492, 1.439, 3.064], [0.0, 2.878, 3.657], [2.492, 7.194, 3.657], [1.736, 2.746, 4.482], [4.231, 4.448, 4.481], [1.511, 5.759, 4.487], [4.229, 7.067, 4.487], [1.738, 0.13, 4.485], [4.002, 1.441, 4.487], [2.494, 4.316, 5.3], [4.985, 8.636, 5.304], [-0.0, 5.761, 5.902], [2.491, 1.438, 5.902], [3.246, 3.006, 6.719], [0.99, 4.326, 6.722], [0.753, 1.31, 6.731], [3.248, 5.639, 6.723], [0.752, 7.332, 6.736], [3.47, 8.636, 6.744], [4.983, 2.889, 7.536], [2.489, 7.196, 7.548], [2.493, 4.32, 8.139], [0.009, 0.015, 8.146], [4.233, 4.204, 8.934], [1.51, 2.872, 8.955], [4.227, 1.579, 8.969], [1.747, 5.898, 8.968], [4.041, 7.199, 8.99], [1.736, 8.531, 9.012], [0.017, 5.741, 9.824], [2.494, 1.47, 9.855], [4.976, 2.873, 10.346], [2.544, 7.225, 10.363], [3.231, 2.815, 11.15], [0.724, 4.43, 11.146], [3.487, 5.79, 11.201], [3.301, 0.174, 11.197], [0.966, 1.501, 11.305], [0.887, 7.034, 11.303], [2.439, 4.376, 11.917], [0.086, 8.583, 11.876], [2.864, 1.572, 13.081], [4.972, 5.615, 13.062], [4.138, 7.818, 13.436], [4.189, 3.46, 13.5], [2.572, 4.452, 14.422], [0.657, 0.205, 14.531], [2.814, 7.267, 15.164], [0.285, 2.956, 15.281], [2.772, 1.513, 16.251], [0.298, 5.799, 16.249], [2.761, 4.382, 17.264], [0.294, 8.681, 17.214], [0.261, 2.913, 18.217], [2.792, 7.227, 18.141], [0.268, 5.814, 19.134], [2.768, 1.472, 19.123], [2.756, 4.374, 20.12], [0.277, 8.654, 20.082], [2.762, 7.257, 21.007], [0.27, 2.946, 21.018]]}}, {"contact_face": "(111)", "contact_strains_percent": [3.2, 3.2], "area_angstrom2": 43.0, "formula": "Ga38O61Rh11Y15", "electron_barrier_eV": -0.05, "hole_barrier_eV": 4.68, "interface_energy_J_per_m2": -1.88, "rough_electron_barriers_at_the_semiconductors_upper_and_lower_faces_from_the_field_in_its_middle_eV": [-0.13, 0.03], "k_mesh": [6, 4, 1], "largest_force_eV_per_angstrom": 0.055, "relaxation_settled": true, "thickest_mixed_layer_angstrom": 0.9, "contact_atoms": 26, "contact_atoms_over_3.6_angstrom_from_the_semiconductors": 15, "structure_from_the_learned_potential": {"lattice_angstrom": [[4.984, 0.0, 0.0], [0.0, 8.633, 0.0], [-1.903, -3.598, 35.245]], "species": ["Rh", "Rh", "Y", "Y", "Rh", "Rh", "O", "Y", "Y", "Y", "Ga", "Ga", "O", "O", "O", "O", "O", "O", "Ga", "Ga", "Ga", "Ga", "O", "O", "O", "O", "O", "O", "Ga", "Ga", "Ga", "Ga", "O", "O", "O", "O", "O", "O", "Ga", "Ga", "Ga", "Ga", "O", "O", "O", "O", "O", "O", "Ga", "Ga", "Ga", "Ga", "O", "O", "O", "O", "O", "O", "Ga", "Ga", "Ga", "Ga", "O", "O", "O", "O", "O", "O", "Ga", "Ga", "Ga", "Ga", "O", "O", "O", "O", "O", "O", "Ga", "Ga", "Ga", "Ga", "O", "O", "O", "O", "O", "O", "Ga", "Ga", "Ga", "Ga", "O", "O", "O", "O", "O", "O", "Ga", "Ga", "Ga", "Ga", "O", "O", "O", "O", "O", "Y", "Y", "O", "Rh", "Y", "Y", "Rh", "Rh", "Y", "Y", "Rh", "Rh", "Y", "Y", "Rh", "Rh", "Y", "Y"], "cartesian_positions_angstrom": [[2.224, 3.543, -14.442], [4.772, 7.838, -14.484], [4.697, 5.107, -13.752], [2.319, 0.329, -13.493], [2.201, 6.166, -12.405], [0.11, 2.935, -12.277], [2.699, 0.962, -11.509], [2.52, 3.158, -11.425], [4.833, 0.495, -11.044], [4.907, 5.734, -10.662], [2.305, 7.294, -10.073], [0.034, 2.987, -9.683], [4.132, 7.462, -9.486], [1.507, 0.158, -9.159], [1.821, 2.952, -9.078], [4.103, 1.478, -9.029], [4.154, 4.538, -8.944], [1.436, 5.824, -8.925], [2.474, 4.416, -8.044], [4.948, 0.012, -8.052], [2.467, 1.479, -7.827], [0.048, 5.722, -7.472], [3.403, 0.025, -6.86], [3.241, 3.016, -6.778], [0.788, 1.334, -6.789], [3.269, 5.714, -6.78], [0.713, 7.339, -6.747], [0.983, 4.302, -6.701], [-0.03, 2.839, -5.915], [2.498, 7.246, -5.909], [4.996, 0.009, -5.279], [2.48, 4.287, -5.253], [1.748, 8.508, -4.518], [4.215, 1.561, -4.523], [1.495, 2.857, -4.49], [4.227, 4.191, -4.512], [1.731, 5.891, -4.524], [4.006, 7.205, -4.516], [2.492, 1.439, -3.657], [0.0, 5.755, -3.657], [0.0, 2.878, -3.064], [2.492, 7.194, -3.064], [0.757, 4.445, -2.24], [3.249, 2.75, -2.24], [0.979, 1.439, -2.24], [3.249, 0.128, -2.24], [0.757, 7.066, -2.24], [3.471, 5.755, -2.24], [2.492, 4.316, -1.417], [0.0, 0.0, -1.417], [2.492, 1.439, -0.823], [0.0, 5.755, -0.823], [4.228, 1.311, 0.0], [1.736, 3.006, 0.0], [4.005, 4.316, 0.0], [1.736, 5.627, 0.0], [4.228, 7.322, 0.0], [1.513, 8.633, 0.0], [0.0, 2.878, 0.823], [2.492, 7.194, 0.823], [2.492, 4.316, 1.417], [4.984, 8.633, 1.417], [3.249, 5.884, 2.24], [0.757, 4.188, 2.24], [3.471, 2.878, 2.24], [0.757, 1.567, 2.24], [3.249, 8.505, 2.24], [0.979, 7.194, 2.24], [0.0, 5.755, 3.064], [2.492, 1.439, 3.064], [0.0, 2.878, 3.657], [2.492, 7.194, 3.657], [1.732, 2.741, 4.558], [4.206, 4.425, 4.548], [1.499, 5.782, 4.502], [4.205, 7.065, 4.54], [1.761, 0.121, 4.518], [4.028, 1.438, 4.562], [2.457, 4.348, 5.295], [5.017, 8.609, 5.315], [-0.046, 5.784, 5.896], [2.53, 1.394, 5.89], [0.98, 4.373, 6.679], [0.775, 1.223, 6.743], [0.707, 7.306, 6.785], [3.251, 5.598, 6.842], [3.265, 2.937, 6.902], [3.423, 8.609, 6.874], [0.088, 2.852, 7.25], [2.406, 7.143, 7.659], [4.89, 8.521, 8.209], [2.469, 4.4, 8.225], [1.308, 2.939, 8.742], [1.66, 8.493, 9.021], [1.61, 5.886, 9.052], [3.944, 7.15, 9.183], [3.788, 4.136, 9.574], [4.218, 1.376, 9.315], [2.397, 1.501, 9.406], [-0.053, 5.805, 10.292], [0.085, 2.897, 10.348], [2.486, 7.216, 10.506], [1.596, 1.91, 11.003], [0.66, 4.401, 11.324], [0.832, 7.096, 11.328], [3.378, 5.974, 11.631], [3.03, 8.471, 11.953], [2.684, 3.974, 11.885], [0.234, 0.356, 12.053], [4.213, 2.388, 12.127], [2.609, 1.469, 13.483], [2.819, 7.07, 13.664], [0.208, 2.89, 14.134], [0.349, 8.604, 14.989], [2.733, 4.223, 15.008], [2.802, 1.279, 16.036], [0.345, 5.768, 15.909], [0.303, 2.824, 16.952], [2.854, 7.059, 16.854], [0.335, 8.487, 17.918], [2.832, 4.282, 17.834], [2.806, 1.308, 18.812], [0.365, 5.683, 18.821], [2.86, 7.068, 19.903], [0.326, 2.788, 19.684]]}, "structure_relaxed_in_r2scan": {"lattice_angstrom": [[4.984, 0.0, 0.0], [0.0, 8.633, 0.0], [-1.866, -3.765, 35.283]], "species": ["Rh", "Rh", "Y", "Y", "Rh", "Rh", "O", "Y", "Y", "Y", "Ga", "Ga", "O", "O", "O", "O", "O", "O", "Ga", "Ga", "Ga", "Ga", "O", "O", "O", "O", "O", "O", "Ga", "Ga", "Ga", "Ga", "O", "O", "O", "O", "O", "O", "Ga", "Ga", "Ga", "Ga", "O", "O", "O", "O", "O", "O", "Ga", "Ga", "Ga", "Ga", "O", "O", "O", "O", "O", "O", "Ga", "Ga", "Ga", "Ga", "O", "O", "O", "O", "O", "O", "Ga", "Ga", "Ga", "Ga", "O", "O", "O", "O", "O", "O", "Ga", "Ga", "Ga", "Ga", "O", "O", "O", "O", "O", "O", "Ga", "Ga", "Ga", "Ga", "O", "O", "O", "O", "O", "O", "Ga", "Ga", "Ga", "Ga", "O", "O", "O", "O", "O", "Y", "Y", "O", "Rh", "Y", "Y", "Rh", "Rh", "Y", "Y", "Rh", "Rh", "Y", "Y", "Rh", "Rh", "Y", "Y"], "cartesian_positions_angstrom": [[2.202, 3.657, -14.426], [4.76, 7.963, -14.505], [4.659, 5.253, -13.748], [2.293, 0.428, -13.518], [2.162, 6.191, -12.303], [0.084, 3.032, -12.199], [2.698, 0.988, -11.506], [2.511, 3.203, -11.465], [4.778, 0.466, -11.115], [4.931, 5.729, -10.639], [2.323, 7.3, -10.034], [0.031, 2.971, -9.673], [4.162, 7.464, -9.434], [1.559, 0.151, -9.074], [1.821, 2.944, -9.039], [4.121, 1.474, -8.976], [4.183, 4.531, -8.873], [1.448, 5.82, -8.849], [2.484, 4.408, -8.037], [4.96, 0.005, -8.053], [2.476, 1.466, -7.849], [0.052, 5.704, -7.459], [3.429, 0.024, -6.802], [3.238, 3.008, -6.732], [0.8, 1.32, -6.741], [3.276, 5.694, -6.715], [0.71, 7.325, -6.702], [0.989, 4.298, -6.646], [-0.025, 2.83, -5.919], [2.495, 7.244, -5.909], [4.989, 0.009, -5.294], [2.486, 4.286, -5.258], [1.739, 8.503, -4.485], [4.224, 1.56, -4.488], [1.501, 2.863, -4.454], [4.222, 4.186, -4.472], [1.736, 5.886, -4.484], [4.005, 7.211, -4.478], [2.492, 1.439, -3.657], [0.0, 5.755, -3.657], [0.0, 2.878, -3.064], [2.492, 7.194, -3.064], [0.757, 4.445, -2.24], [3.249, 2.75, -2.24], [0.979, 1.439, -2.24], [3.249, 0.128, -2.24], [0.757, 7.066, -2.24], [3.471, 5.755, -2.24], [2.492, 4.316, -1.417], [0.0, 0.0, -1.417], [2.492, 1.439, -0.823], [0.0, 5.755, -0.823], [4.228, 1.311, 0.0], [1.736, 3.006, 0.0], [4.005, 4.316, 0.0], [1.736, 5.627, 0.0], [4.228, 7.322, 0.0], [1.513, 8.633, 0.0], [0.0, 2.878, 0.823], [2.492, 7.194, 0.823], [2.492, 4.316, 1.417], [4.984, 8.633, 1.417], [3.249, 5.884, 2.24], [0.757, 4.188, 2.24], [3.471, 2.878, 2.24], [0.757, 1.567, 2.24], [3.249, 8.505, 2.24], [0.979, 7.194, 2.24], [0.0, 5.755, 3.064], [2.492, 1.439, 3.064], [0.0, 2.878, 3.657], [2.492, 7.194, 3.657], [1.732, 2.751, 4.487], [4.213, 4.451, 4.473], [1.509, 5.77, 4.47], [4.221, 7.082, 4.493], [1.736, 0.133, 4.493], [4.0, 1.437, 4.486], [2.48, 4.329, 5.302], [4.982, 8.648, 5.324], [-0.018, 5.791, 5.889], [2.479, 1.435, 5.898], [0.971, 4.367, 6.663], [0.72, 1.32, 6.729], [0.732, 7.342, 6.73], [3.25, 5.637, 6.737], [3.263, 2.992, 6.725], [3.44, 8.641, 6.791], [0.017, 2.955, 7.473], [2.452, 7.172, 7.624], [4.944, 8.569, 8.158], [2.508, 4.405, 8.16], [1.494, 2.913, 8.758], [1.708, 8.51, 8.943], [1.695, 5.898, 8.956], [3.976, 7.192, 9.076], [4.156, 4.113, 9.071], [4.274, 1.447, 9.221], [2.458, 1.462, 9.462], [0.007, 5.783, 10.144], [0.157, 2.892, 10.37], [2.54, 7.147, 10.49], [1.633, 1.848, 11.039], [0.79, 4.42, 11.158], [0.837, 7.112, 11.189], [3.43, 5.77, 11.377], [3.11, 8.335, 11.935], [2.636, 3.925, 12.096], [0.265, 0.311, 12.07], [4.247, 2.407, 12.065], [2.579, 1.371, 13.537], [2.888, 7.07, 13.766], [0.164, 2.761, 14.241], [0.36, 8.507, 15.008], [2.691, 4.141, 15.018], [2.789, 1.183, 16.102], [0.366, 5.712, 15.896], [0.298, 2.766, 17.006], [2.852, 7.004, 16.936], [0.333, 8.39, 17.979], [2.839, 4.251, 17.87], [2.809, 1.258, 18.864], [0.373, 5.608, 18.835], [2.871, 7.018, 19.982], [0.329, 2.715, 19.722]]}}], "notes_on_the_results": {"notes": ["in cells 1 and 2 one or more of the contact's atoms have at least four O neighbours, as in their oxide, which the mixed layer's thickness can miss; the barrier is that of this reacted interface", "in cell 2 the two interfaces together hold much more O than the semiconductor's formula gives, as the search could add and remove atoms; a real contact with less O to draw on could have another barrier", "at electron barriers under 0.27 eV the Fermi level is inside r²SCAN's own conduction band, whose electrons may hold the barrier up", "a negative interface energy may mean that the two crystals gain by reacting, or may come from where a free chemical potential was put in its range. The barrier is that of the arrangements found, and another search could give a different one", "the search could add or remove atoms at the chemical potentials given, as if from a reservoir, and the interface energy includes what that gained; had the two crystals been their only source, with pure elements left over, the same cells would give −0.29 J/m², or less if those elements reacted in turn"]}, "run_times": ["structure search with the learned potential PET-MAD, 2 runs (125 to 139 atoms): 782 to 786 s each on 16 vCPUs (AMD EPYC).", "r²SCAN relaxation in our DFT code, 2 runs (125 to 139 atoms): 328 to 330 s each on 16 vCPUs (Intel Xeon).", "r²SCAN single point in our DFT code (139 atoms): 750 s on 16 vCPUs (Intel Xeon).", "r²SCAN single point in our DFT code (125 atoms): 201 s on 16 vCPUs (Intel Xeon)."]}